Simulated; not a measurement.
{"material": "amorphous SiO₂/largely crystalline HfO₂ with an oxide layer of 75% Dy and 25% Sm", "family": "dipole layers between amorphous silica and largely crystalline hafnia", "design": {"dopant": "Dy", "codopant": "Sm", "share": 25}, "added_cations_1e14_per_cm2": {"Dy": 5.44, "Sm": 1.81}, "method": "Learned potentials made this structure. NEP89 quenched the two films, and PET-MAD relaxed them, and then, with every mass set to 25 u, melted the middle of the stack at 5000 K, held it at 3200 K for 4.5 ps, cooled it to 1400 K in 9 ps and then to 100 K, and relaxed it. r²SCAN in our DFT code at 500 eV (PAW, Γ point, dipole correction) then relaxed it for up to 12 steps, towards 0.12 eV/Å. Atoms tagged 0 stayed where the potentials put them, and those tagged 2 moved as one body. The undoped stacks' and crystalline oxides' values were calculated beforehand in our DFT code, with the same PAW files. A threshold shift is the vacuum step of a blank, which is the same stack with a layer of HfO₂, less this stack's. The learned potential is poor for open 4f shells, so it melted Y in place of Dy, and only the DFT relaxation tells the two apart. There Dy is trivalent, with its 4f electrons held in the core, so their levels are left out of the gap. The learned potential is poor for open 4f shells, so it melted Y in place of Sm, and only the DFT relaxation tells the two apart. There Sm is trivalent, with its 4f electrons held in the core, so their levels are left out of the gap.", "check_against_measurements": "This method missed its check: for six elements, differences between mean shifts were 0.32 V off, where 0.25 was allowed and predicting no change gives 0.44. That supports a large change's direction, and not its size. The other quantities are unchecked. Measured with Dy alone, in other stacks: about −0.25 V from a 1 nm cap, of which an unknown share reached the interface (Van Elshocht et al., Journal of Vacuum Science and Technology B 27, 209, 2009). No measured shift was compared for Sm.", "limits": "There is no silicon channel, gate metal or fixed charge, and the layer was put at the interface by hand. The potentials have no explicit long-range electrostatics. PET-MAD's energies favour large dipoles more than r²SCAN's do, so it probably exaggerates differences between layers. The slab's free faces can set its gap. The melt's height is fixed by an assumed volume for each oxide, which the added thickness mostly repeats.", "note": "This is one small glass. Its step scatters from glass to glass by 0.6 to 1.2 V, depending on the layer, so only the mean of many is a prediction. A state's shares are as our DFT code divides it among the atoms, and another division would give other shares.", "caution": "Some of these results are doubtful; see the notes after them.", "zero_of_the_shifts": "The blank only adds HfO₂ to HfO₂, which should shift nothing, yet its vacuum step lies 0.26 ± 0.05 V from that of the stack with no layer, for an unknown cause. So the zero of these shifts is unsure by about that much, and those from the blank were mostly more negative than the measured ones.", "threshold_shift_of_all_cells_V": {"mean": -0.396, "standard_error": 0.062, "cells": 128, "mean_from_the_stack_with_no_layer": -0.131}, "r2SCAN": {"vacuum_step_hafnia_less_silica_eV": -0.527, "slab_gap_eV": 4.243, "highest_filled_state_shares": {"O": 0.95, "Si": 0.0, "Hf": 0.05, "Dy": 0.0, "Sm": 0.0}, "lowest_empty_state_shares": {"O": 0.48, "Si": 0.01, "Hf": 0.45, "Dy": 0.05, "Sm": 0.01}, "threshold_shift_V": -1.264, "largest_force_left_eV_per_angstrom": 0.09, "dopants": {"Dy": {"effective_coordination_number": 5.17, "oxygen_bond_angstrom": 2.269, "share_of_its_oxygens_on_Si": 0.46, "share_of_its_oxygens_on_Hf": 0.54}, "Sm": {"effective_coordination_number": 6.01, "oxygen_bond_angstrom": 2.335, "share_of_its_oxygens_on_Si": 0.54, "share_of_its_oxygens_on_Hf": 0.54}}, "Si_O_Si_bridges": 42, "oxygens_on_one_Si": 12, "O_O_bonds": 0}, "structure_from_the_learned_potentials": {"cell_angstrom": [10.5, 10.5, 29.0], "elements": "O O Si O Si O Si O O O O Si O Si O O Si O O O O O O Si O O O O Si O O O Si Si Si O O Si O O Si O Si O O Si Si O O Si O Si Si O Si Si O O O O O O O O O O O Si O O Si Si Hf O O Hf O Hf Hf O O O O O O Hf O Hf O O O O O Hf Hf O Hf Hf O O Hf Hf O O Hf Hf Hf O O Hf O Hf O O O O O O Hf Hf O O O Hf O Hf O O O O O O O O O O O O Hf O O O Hf Hf O Dy O O Sm O Dy O Dy Dy O Sm Dy O Dy O O O O O", "tags": "11100011000100101010111111001111011110100100110001010000101110011011010122222211221222221121222212211121121121211122221212121121112111112112112111111111111111111111", "positions_angstrom": [[6.702, 2.506, 10.263], [3.463, 6.201, 9.701], [0.806, 7.261, 11.413], [10.055, 2.446, 9.037], [4.059, 4.326, 6.087], [10.076, 6.903, 7.879], [4.405, 7.026, 10.724], [0.992, 4.045, 13.687], [9.13, 8.247, 6.0], [6.52, 6.773, 7.842], [8.006, 0.011, 5.932], [2.675, 9.378, 11.577], [5.602, 4.932, 6.021], [1.937, 6.441, 5.779], [1.13, 7.329, 9.832], [5.473, 0.71, 6.67], [6.517, 5.598, 11.953], [7.048, 4.171, 8.074], [7.109, 7.094, 12.214], [9.766, 10.467, 7.785], [9.149, 0.685, 10.417], [5.497, 7.872, 9.885], [3.725, 8.118, 11.712], [3.117, 0.802, 9.514], [4.744, 3.982, 9.632], [9.718, 7.011, 11.666], [3.003, 5.303, 5.241], [2.064, 6.485, 7.404], [9.539, 1.52, 11.808], [7.052, 4.742, 13.183], [1.932, 1.666, 10.223], [4.946, 5.904, 11.771], [3.913, 1.186, 6.514], [8.342, 7.925, 11.547], [6.382, 3.912, 9.558], [6.256, 0.546, 12.079], [1.637, 6.079, 12.177], [9.46, 9.825, 6.295], [7.053, 5.068, 10.507], [7.665, 1.368, 8.127], [1.809, 9.397, 6.037], [8.058, 8.035, 9.932], [6.841, 5.403, 7.019], [6.835, 9.361, 8.046], [10.35, 0.732, 12.942], [0.847, 2.844, 9.968], [6.793, 7.977, 8.901], [0.389, 10.054, 5.511], [3.007, 0.001, 5.804], [4.392, 4.871, 15.119], [3.948, 2.685, 5.795], [3.354, 4.683, 9.142], [1.074, 7.456, 8.24], [0.328, 6.162, 5.474], [9.141, 1.09, 8.801], [9.542, 6.713, 6.352], [4.96, 3.446, 19.149], [3.537, 4.511, 7.568], [4.568, 1.088, 10.096], [4.891, 2.703, 12.242], [1.857, 4.09, 9.584], [3.166, 1.264, 7.959], [1.465, 8.93, 7.599], [0.032, 2.901, 11.393], [1.227, 8.719, 11.972], [2.218, 7.992, 5.274], [1.824, 6.421, 14.807], [5.602, 1.695, 11.182], [8.254, 5.712, 6.239], [2.728, 9.797, 9.986], [6.946, 0.243, 7.176], [1.948, 5.315, 13.606], [9.779, 8.889, 23.322], [2.776, 2.392, 21.753], [8.024, 4.796, 23.748], [8.028, 0.982, 22.233], [9.774, 2.394, 21.75], [4.526, 0.982, 22.236], [4.177, 5.138, 18.352], [4.99, 9.383, 15.727], [2.776, 7.64, 21.736], [1.027, 10.034, 23.754], [2.47, 9.814, 16.328], [8.03, 10.038, 23.754], [9.778, 5.112, 21.934], [6.278, 8.891, 23.326], [6.276, 10.367, 21.944], [1.029, 6.228, 22.216], [7.873, 2.807, 18.241], [9.182, 6.077, 14.51], [4.524, 10.037, 23.759], [9.88, 4.169, 19.204], [9.782, 7.64, 21.734], [2.778, 3.645, 23.334], [6.277, 3.648, 23.329], [8.025, 2.352, 23.705], [2.973, 2.254, 19.675], [9.776, 3.646, 23.332], [9.779, 10.366, 21.938], [8.034, 6.436, 20.026], [7.042, 9.774, 16.667], [9.142, 3.662, 16.952], [4.529, 2.35, 23.71], [2.428, 4.002, 18.773], [6.323, 7.238, 19.436], [1.027, 0.981, 22.232], [9.7, 2.24, 19.586], [1.034, 6.372, 20.088], [1.027, 7.592, 23.692], [10.476, 6.598, 15.876], [1.028, 4.79, 23.75], [1.827, 3.159, 16.904], [0.491, 4.618, 16.495], [6.689, 8.812, 18.433], [6.277, 5.113, 21.928], [8.03, 7.598, 23.687], [6.272, 2.393, 21.749], [2.779, 5.11, 21.936], [2.448, 7.667, 19.625], [8.028, 6.231, 22.214], [1.042, 1.509, 20.064], [4.529, 4.794, 23.75], [0.051, 2.185, 17.566], [2.777, 8.889, 23.324], [7.305, 0.361, 14.762], [9.763, 6.118, 19.094], [1.023, 2.347, 23.707], [4.422, 6.518, 20.023], [2.448, 2.05, 15.392], [5.778, 0.88, 17.471], [6.279, 7.643, 21.735], [3.107, 0.009, 12.595], [2.94, 1.597, 17.819], [0.222, 8.533, 15.398], [8.738, 5.691, 17.175], [4.717, 1.254, 14.497], [4.531, 7.597, 23.687], [3.125, 6.979, 17.842], [6.266, 1.869, 19.192], [2.777, 10.365, 21.94], [8.969, 10.211, 16.779], [4.552, 1.049, 20.114], [4.528, 6.229, 22.215], [3.953, 0.663, 16.25], [7.367, 8.244, 15.344], [7.13, 6.057, 15.491], [8.474, 3.379, 15.15], [3.435, 4.586, 13.801], [6.593, 2.414, 13.974], [4.851, 6.433, 15.082], [9.349, 4.223, 13.259], [1.688, 9.316, 19.198], [3.0, 2.06, 13.287], [0.52, 9.654, 17.378], [5.935, 6.023, 17.876], [3.322, 7.884, 15.875], [6.029, 9.59, 13.598], [8.041, 1.142, 20.096], [9.339, 9.874, 14.341], [5.724, 4.023, 15.312], [0.067, 7.439, 17.797], [3.484, 4.554, 16.465], [8.324, 9.182, 12.528], [8.356, 2.362, 12.526]]}, "structure_after_r2SCAN": {"cell_angstrom": [10.5, 10.5, 29.0], "elements": "O O Si O Si O Si O O O O Si O Si O O Si O O O O O O Si O O O O Si O O O Si Si Si O O Si O O Si O Si O O Si Si O O Si O Si Si O Si Si O O O O O O O O O O O Si O O Si Si Hf O O Hf O Hf Hf O O O O O O Hf O Hf O O O O O Hf Hf O Hf Hf O O Hf Hf O O Hf Hf Hf O O Hf O Hf O O O O O O Hf Hf O O O Hf O Hf O O O O O O O O O O O O Hf O O O Hf Hf O Dy O O Sm O Dy O Dy Dy O Sm Dy O Dy O O O O O", "tags": "11100011000100101010111111001111011110100100110001010000101110011011010122222211221222221121222212211121121121211122221212121121112111112112112111111111111111111111", "positions_angstrom": [[6.703, 2.479, 10.206], [3.48, 6.214, 9.672], [0.798, 7.182, 11.385], [10.055, 2.446, 9.037], [4.059, 4.326, 6.087], [10.076, 6.903, 7.879], [4.403, 7.038, 10.71], [1.056, 3.944, 13.611], [9.13, 8.247, 6.0], [6.52, 6.773, 7.842], [8.006, 0.011, 5.932], [2.61, 9.35, 11.559], [5.602, 4.932, 6.021], [1.937, 6.441, 5.779], [1.142, 7.32, 9.82], [5.473, 0.71, 6.67], [6.523, 5.629, 11.934], [7.048, 4.171, 8.074], [7.092, 7.143, 12.164], [9.766, 10.467, 7.785], [9.175, 0.664, 10.4], [5.498, 7.894, 9.882], [3.69, 8.115, 11.686], [3.115, 0.775, 9.507], [4.739, 3.975, 9.632], [9.709, 6.897, 11.602], [3.003, 5.303, 5.241], [2.064, 6.485, 7.404], [9.572, 1.53, 11.769], [7.1, 4.798, 13.154], [1.97, 1.687, 10.213], [4.95, 5.923, 11.756], [3.913, 1.186, 6.514], [8.382, 7.888, 11.502], [6.375, 3.904, 9.553], [6.31, 0.472, 11.991], [1.639, 5.973, 12.076], [9.46, 9.825, 6.295], [7.043, 5.064, 10.496], [7.665, 1.368, 8.127], [1.809, 9.397, 6.037], [8.083, 8.011, 9.893], [6.841, 5.403, 7.019], [6.835, 9.361, 8.046], [10.368, 0.74, 12.904], [0.87, 2.847, 9.941], [6.793, 7.977, 8.901], [0.389, 10.054, 5.511], [3.007, 0.001, 5.804], [4.458, 4.899, 14.992], [3.948, 2.685, 5.795], [3.361, 4.688, 9.139], [1.074, 7.456, 8.24], [0.328, 6.162, 5.474], [9.141, 1.09, 8.801], [9.542, 6.713, 6.352], [5.084, 3.466, 19.016], [3.537, 4.511, 7.568], [4.592, 0.994, 10.051], [4.92, 2.648, 12.154], [1.858, 4.105, 9.551], [3.166, 1.264, 7.959], [1.465, 8.93, 7.599], [0.074, 2.903, 11.363], [1.191, 8.634, 11.986], [2.218, 7.992, 5.274], [1.833, 6.349, 14.666], [5.634, 1.623, 11.12], [8.254, 5.712, 6.239], [2.656, 9.784, 9.968], [6.946, 0.243, 7.176], [1.989, 5.225, 13.51], [9.914, 8.889, 23.18], [2.91, 2.391, 21.612], [8.159, 4.795, 23.607], [8.163, 0.981, 22.092], [9.909, 2.394, 21.609], [4.661, 0.981, 22.095], [4.299, 5.159, 18.206], [5.109, 9.387, 15.638], [2.911, 7.639, 21.595], [1.162, 10.033, 23.612], [2.567, 9.906, 16.27], [8.165, 10.038, 23.613], [9.913, 5.112, 21.792], [6.413, 8.89, 23.184], [6.411, 10.366, 21.803], [1.164, 6.227, 22.075], [7.975, 2.834, 18.12], [9.264, 6.12, 14.408], [4.659, 10.037, 23.618], [10.002, 4.164, 19.062], [9.917, 7.64, 21.592], [2.913, 3.645, 23.193], [6.412, 3.648, 23.188], [8.16, 2.352, 23.564], [3.128, 2.295, 19.55], [9.911, 3.646, 23.191], [9.914, 10.366, 21.797], [8.151, 6.42, 19.895], [7.146, 9.762, 16.578], [9.258, 3.675, 16.86], [4.664, 2.35, 23.568], [2.557, 4.039, 18.654], [6.449, 7.225, 19.31], [1.162, 0.98, 22.091], [9.845, 2.234, 19.457], [1.17, 6.354, 19.959], [1.162, 7.591, 23.551], [10.538, 6.595, 15.802], [1.163, 4.789, 23.609], [1.937, 3.185, 16.806], [0.594, 4.644, 16.404], [6.799, 8.818, 18.348], [6.412, 5.113, 21.787], [8.165, 7.597, 23.546], [6.408, 2.392, 21.608], [2.914, 5.11, 21.795], [2.577, 7.655, 19.497], [8.163, 6.23, 22.073], [1.182, 1.514, 19.922], [4.664, 4.794, 23.609], [0.167, 2.188, 17.424], [2.912, 8.888, 23.183], [7.437, 0.308, 14.669], [9.893, 6.117, 18.999], [1.158, 2.346, 23.565], [4.554, 6.506, 19.878], [2.588, 2.092, 15.309], [5.916, 0.901, 17.345], [6.414, 7.642, 21.594], [3.002, -0.007, 12.564], [3.065, 1.635, 17.713], [0.446, 8.524, 15.342], [8.852, 5.71, 17.072], [4.769, 1.164, 14.363], [4.666, 7.596, 23.546], [3.233, 6.986, 17.707], [6.402, 1.895, 19.08], [2.912, 10.364, 21.799], [9.082, 10.177, 16.671], [4.694, 1.07, 19.982], [4.663, 6.228, 22.074], [4.075, 0.675, 16.165], [7.486, 8.225, 15.259], [7.207, 6.038, 15.419], [8.574, 3.447, 15.054], [3.5, 4.558, 13.685], [6.665, 2.384, 13.93], [4.945, 6.446, 14.896], [9.41, 4.259, 13.171], [1.825, 9.307, 19.111], [3.046, 2.045, 13.21], [0.64, 9.677, 17.318], [6.064, 6.04, 17.716], [3.299, 7.914, 15.673], [6.176, 9.505, 13.547], [8.174, 1.146, 19.959], [9.472, 9.812, 14.295], [5.765, 4.032, 15.264], [0.16, 7.465, 17.713], [3.536, 4.628, 16.33], [8.446, 9.142, 12.475], [8.396, 2.415, 12.422]]}, "notes_on_the_results": {"known_limit": "Where our DFT code holds a lanthanide's 4f shell in the core, it uses pslibrary's PAW files with an added f projector. That projector was set by agreement with VASP, so a repeat in VASP isn't wholly independent. "}, "run_times": ["melt and quench of 2 cells with the learned potential PET-MAD, 64 runs (164 atoms): 2,102 to 5,793 s each on 4 vCPUs (AMD EPYC, Intel Xeon).", "r²SCAN relaxation in our DFT code, 128 runs (164 atoms): 162 to 1,256 s each on 16 vCPUs (AMD EPYC, Intel Xeon).", "HSE06 single point in our DFT code, 4 runs (164 atoms): 432 to 1,277 s each on 16 vCPUs (AMD EPYC, Intel Xeon)."]}